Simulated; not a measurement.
{"formula": "Cr23C6", "space_group": "Fm-3m", "property": "a calculation that gave no result", "of": "relaxed structure and ground state", "method": {"name": "r²SCAN", "program": "ABINIT 10.8.3", "in_general": "The crystal is relaxed with density functional theory in ABINIT, a plane-wave PAW code, using r²SCAN, a meta-GGA functional, with spin. DFT starts from a learned potential's guess (PET-MAD or PET-OMat) where that lies near the starting structure, and from the starting structure too where the guess goes far. A few collinear magnetic orders are tried wherever a moment survives, and the relaxation keeps the starting symmetry unless such an order lowers it. All this is at 0 K, for perfectly ordered crystals, without zero-point energy, spin–orbit coupling, a Hubbard U or long-range dispersion forces. ABINIT's PAW files are the JTH set, which was made with PBE."}, "notes": ["Its times may leave out other runs that it had begun."], "structure": {"relaxed_in": null, "starting_structure": "a measured one from the Crystallography Open Database", "before_relaxation": {"space_group": "Fm-3m", "cell": {"a": 10.65}, "sites": [["Cr", "4a", 0, 0, 0], ["Cr", "8c", 0.25, 0.25, 0.25], ["Cr", "32f", 0.3809, 0.3809, 0.3809], ["Cr", "48h", 0, 0.1699, 0.1699], ["C", "24e", 0.2765, 0, 0]]}}, "notes_on_the_results": {"notes": ["It was stopped before it finished."]}, "run_times": {"this_calculation": ["The learned potential PET-OMat, first guess at the structure, which DFT may not use (29 atoms): 7 s on 4 vCPUs (Intel Xeon).", "ABINIT, r²SCAN single point (29 atoms, 16 k-points, spin-polarised, light settings): 27 min on 16 vCPUs (AMD EPYC).", "The learned potential PET-OMat, finite-difference Hessian to precondition DFT's relaxation (29 atoms): 11 s on 4 vCPUs (AMD EPYC).", "ABINIT, r²SCAN relaxation, unfinished (29 atoms, 4×4×4 k-mesh, spin-polarised): 8.0 h on 16 vCPUs (AMD EPYC).", "Together these used 135 vCPU-hours."]}}